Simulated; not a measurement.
{"material": "P4/mcc TaTe₄(110) on Fm-3m Pt(110)", "family": "joints between two conductors", "design": {"substrate": "Pt", "film": "TaTe4", "fit": 1}, "method": "One abrupt interface between two stoichiometric slabs in vacuum, at 0 K, with the film strained to the substrate. Indices are on the axes of each space group's standard setting. Each crystal was relaxed beforehand in r²SCAN+rVV10 in VASP. The learned potential PET-MAD ranked its faces and endings, and with D3 chose the arrangement, and but for magnetic metals and some other magnets set the film's thinning and inner displacements and each slab's far face, which DFT holds as they are. r²SCAN+rVV10 in our DFT code (PAW, 480 eV, dipole correction) relaxed up to 6 Å on each side of the interface, and the same atoms of each slab alone, for up to three pairs of endings. The values are those of the pair with the highest work of separation less the cost of its two cuts, which is the potential's less what the bare slabs gain in DFT.", "check_against_measurements": {"summary": "The works were compared with published values for 30 pairs. The 6 pairs of solid elements, whose values rest on estimated surface energies, were 0.27 J/m² off (root mean square), but the 24 of a metal on a carbide, nitride or boride, mostly measured as liquid drops and then raised by 28% (the median by which the solid metals' calculated surface energies exceed their liquids' measured surface tensions), were 1.3 J/m² too high on average, and their differences hardly beat predicting none (1.15 against 1.26 J/m²). The work functions of 41 faces, nearly all of elements, were 0.31 eV off, and 0.11 eV too low on average. Works between other compounds, and the distance, are unchecked. About a fifth of the library was added after this comparison: most of its magnets, ordered alloys and semimetals, every crystal of over 24 atoms, and those with Pr, Nd or a noble gas.", "properties": {"work of separation": {"bar": "missed, with an error in a change of 1.18 J/m², against a bar of 0.45 and 1.44 for predicting no change", "least_change_taken_as_resolved": "1.45 J/m²"}, "contact potential": {"bar": "missed, with an error in a change of 0.41 eV, against a bar of 0.30 and 0.82 for predicting no change", "least_change_taken_as_resolved": "0.45 eV"}}}, "warnings": ["Nothing tests how far the two crystals would react in time, or whether this interface could be grown. Other faces, endings or oxygen contents can give very different values."], "substrate": {"formula": "Pt", "space_group": "Fm-3m", "lattice_lengths_A": [3.935, 3.935, 3.935], "face": "(110)", "cells_in_the_ending": 1, "outer_planes_before_relaxing": "Pt, Pt at 1.4 Å, Pt at 2.8 Å", "bare_work_function_eV": 5.45}, "film": {"formula": "TaTe4", "space_group": "P4/mcc", "lattice_lengths_A": [6.552, 6.552, 6.866], "face": "(110)", "cells_in_the_ending": 1, "outer_planes_before_relaxing": "Te₂, Te₂ at 1.3 Å, Ta₂ at 2.2 Å", "on_the_relaxed_bare_face": "each element's outermost atom lies at a depth of 0.0 Å for Te and 2.2 Å for Ta", "note": "The lattice lengths are the unstrained crystal's, and the bare levels the strained film's.", "bare_work_function_eV": 3.93}, "fit": "1 cell of TaTe₄(110) on 6 of Pt(110), with [001] along [1-1-1], in 65.7 Å² and 84 atoms; the film is strained by +4.0% and −0.7% in the plane and −1.6% along its normal", "values": {"work_of_separation_J_per_m2": 1.87, "shortest_distance_across_A": 2.52, "contact_potential_eV": -1.52}, "standard_errors": {}, "definitions": {"work_of_separation_J_per_m2": "The energy to part the interface into two relaxed slabs, with the film still strained.", "shortest_distance_across_A": "The shortest distance between an atom of the substrate and one of the film.", "contact_potential_eV": "The film's work function less the substrate's, on the bare faces that join."}, "search": ["the learned potential PET-MAD, with D3's dispersion, relaxed 32 placings, and has a work of separation of 1.86 J/m² for this one", "TaTe₄ ends, before relaxing and in one cell of its face, in Te₂, Te₂ at 1.3 Å, Ta₂ at 2.2 Å"], "other_endings": [], "bonding": "shortest distance across 2.52 Å (Te–Pt, the film's atom first); contacts within 1.17 times their covalent radii and 0.7 Å of both atoms' shortest: Te–Pt 16.7 per nm² at 2.52–3.18 Å, Ta–Pt 1.5 per nm² at 3.28 Å", "structure": {"cell_A": [[5.566, 3.935, 0.0], [-5.566, 7.871, 0.0], [0.0, 0.0, 40.32]], "symbols": "Pt Pt Pt Pt Pt Pt Pt Pt Pt Pt Pt Pt Pt Pt Pt Pt Pt Pt Pt Pt Pt Pt Pt Pt Pt Pt Pt Pt Pt Pt Pt Pt Pt Pt Pt Pt Pt Pt Pt Pt Pt Pt Pt Pt Pt Pt Pt Pt Pt Pt Pt Pt Pt Pt Te Te Te Te Ta Ta Te Te Te Te Te Te Te Te Ta Ta Te Te Te Te Te Te Te Te Ta Ta Te Te Te Te", "substrate_atoms": 54, "positions_from_the_learned_potential_A": [[-2.77, 3.94, 7.38], [-1.38, 5.9, 8.56], [0.0, 3.94, 10.05], [-1.39, 5.9, 11.44], [-2.78, 3.94, 12.8], [-1.42, 5.92, 14.21], [2.77, 7.84, 15.58], [-1.41, 5.87, 17.04], [2.85, 7.77, 18.38], [-2.77, 7.87, 7.38], [-1.38, 9.84, 8.56], [0.0, 7.87, 10.05], [-1.39, 9.84, 11.44], [-2.78, 7.87, 12.8], [-1.38, 9.84, 14.24], [-2.78, 7.88, 15.65], [-1.4, 9.82, 17.05], [-2.76, 7.83, 18.52], [-5.55, 7.87, 7.38], [1.4, 1.97, 8.56], [-2.78, 7.87, 10.05], [1.39, 1.97, 11.44], [0.0, 0.0, 12.8], [1.41, 1.96, 14.19], [-0.0, 0.02, 15.62], [1.39, 2.0, 17.0], [0.01, 0.1, 18.37], [0.01, 3.94, 7.38], [1.4, 5.9, 8.56], [2.79, 3.94, 10.05], [1.39, 5.9, 11.44], [0.0, 3.94, 12.8], [1.37, 5.92, 14.19], [-0.01, 3.94, 15.54], [1.38, 5.89, 17.03], [-0.0, 3.93, 18.28], [0.01, 7.87, 7.38], [-4.17, 5.9, 8.56], [-2.78, 3.94, 10.05], [-4.17, 5.9, 11.44], [0.0, 7.87, 12.8], [1.38, 9.83, 14.22], [-0.03, 7.84, 15.64], [1.36, 9.85, 16.94], [-0.01, 7.76, 18.42], [2.79, 3.94, 7.38], [-1.38, 1.97, 8.56], [-5.56, 7.87, 10.05], [-1.39, 1.97, 11.44], [2.78, 3.94, 12.8], [4.18, 5.89, 14.2], [2.78, 3.95, 15.58], [-1.4, 1.99, 17.04], [2.72, 4.05, 18.35], [-4.66, 7.52, 32.94], [-1.21, 8.54, 32.94], [-3.19, 5.43, 31.97], [2.88, 2.76, 31.98], [-0.15, 10.0, 30.72], [-2.93, 8.03, 30.72], [-0.07, 1.02, 30.06], [-0.24, 7.17, 30.06], [-3.82, 6.31, 28.57], [-2.06, 9.74, 28.57], [-2.09, 3.87, 28.55], [1.77, 4.31, 28.55], [-0.28, 1.29, 27.21], [-0.04, 6.89, 27.21], [2.63, 6.05, 26.37], [-0.16, 4.09, 26.37], [-2.82, 4.92, 25.54], [2.51, 3.25, 25.54], [-1.04, 2.37, 24.22], [0.7, 5.83, 24.26], [-4.83, 7.76, 24.01], [-1.11, 8.35, 24.03], [-3.05, 5.29, 22.55], [2.69, 3.0, 22.64], [-0.18, 9.98, 21.89], [-2.94, 8.1, 21.85], [0.01, 0.85, 20.83], [-0.35, 7.22, 20.93], [-3.94, 5.75, 19.61], [-2.16, 9.98, 19.84]], "relaxed_positions_A": [[-2.77, 3.94, 7.38], [-1.38, 5.9, 8.56], [0.0, 3.94, 10.05], [-1.39, 5.9, 11.44], [-2.78, 3.94, 12.8], [-1.41, 5.92, 14.2], [2.78, 7.85, 15.58], [-1.4, 5.89, 17.0], [2.89, 7.77, 18.39], [-2.77, 7.87, 7.38], [-1.38, 9.84, 8.56], [0.0, 7.87, 10.05], [-1.39, 9.84, 11.44], [-2.78, 7.87, 12.8], [-1.39, 9.85, 14.24], [-2.79, 7.88, 15.61], [-1.41, 9.83, 17.05], [-2.78, 7.83, 18.55], [-5.55, 7.87, 7.38], [1.4, 1.97, 8.56], [-2.78, 7.87, 10.05], [1.39, 1.97, 11.44], [0.0, 0.0, 12.8], [1.4, 1.96, 14.18], [-0.02, 0.02, 15.6], [1.39, 1.99, 16.96], [0.02, 0.14, 18.35], [0.01, 3.94, 7.38], [1.4, 5.9, 8.56], [2.79, 3.94, 10.05], [1.39, 5.9, 11.44], [0.0, 3.94, 12.8], [1.38, 5.92, 14.2], [-0.01, 3.95, 15.51], [1.39, 5.9, 17.02], [0.0, 3.94, 18.25], [0.01, 7.87, 7.38], [-4.17, 5.9, 8.56], [-2.78, 3.94, 10.05], [-4.17, 5.9, 11.44], [0.0, 7.87, 12.8], [1.38, 9.83, 14.22], [-0.01, 7.86, 15.62], [1.37, 9.86, 16.95], [-0.01, 7.75, 18.41], [2.79, 3.94, 7.38], [-1.38, 1.97, 8.56], [-5.56, 7.87, 10.05], [-1.39, 1.97, 11.44], [2.78, 3.94, 12.8], [4.17, 5.89, 14.2], [2.77, 3.95, 15.58], [-1.4, 1.99, 17.03], [2.69, 4.05, 18.36], [-4.64, 7.5, 33.0], [-1.18, 8.52, 33.0], [-3.16, 5.41, 32.02], [2.91, 2.74, 32.04], [-0.12, 9.98, 30.78], [-2.91, 8.01, 30.77], [-0.04, 1.0, 30.12], [-0.21, 7.15, 30.11], [-3.79, 6.3, 28.62], [-2.03, 9.72, 28.63], [-2.06, 3.85, 28.61], [1.8, 4.29, 28.61], [-0.25, 1.27, 27.26], [-0.01, 6.87, 27.27], [2.65, 6.03, 26.43], [-0.13, 4.07, 26.43], [-2.79, 4.9, 25.6], [2.54, 3.23, 25.6], [-1.0, 2.34, 24.3], [0.73, 5.81, 24.31], [-4.79, 7.72, 24.0], [-1.07, 8.32, 24.02], [-3.03, 5.27, 22.62], [2.73, 2.92, 22.66], [-0.15, 9.94, 21.87], [-2.92, 8.04, 21.82], [0.05, 0.85, 20.83], [-0.34, 7.16, 20.92], [-3.9, 5.71, 19.59], [-2.06, 10.0, 19.77]], "largest_force_eV_per_A": 0.035}, "run_times": ["structure search with the learned potential PET-MAD and D3 (84 atoms): 151 s on 16 vCPUs (AMD EPYC).", "r²SCAN+rVV10 relaxation of a slab in our DFT code, 3 runs (30 to 84 atoms): 45 to 286 s each on 16 vCPUs (AMD EPYC).", "r²SCAN+rVV10 single point of a slab in our DFT code, 3 runs (30 to 84 atoms): 29 to 284 s each on 16 vCPUs (AMD EPYC)."]}